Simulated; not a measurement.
{"formula": "PbO2", "space_group": "P4_2/mnm", "property": "relaxed structure and ground state", "method": {"name": "PBE0", "program": "dft", "in_general": "The crystal is relaxed with density functional theory in a plane-wave PAW code, using PBE0, a hybrid functional with a quarter of exact exchange, with spin. DFT starts from a learned potential's guess (PET-MAD or PET-OMat) where that lies near the starting structure, and from the starting structure too where the guess goes far. A few collinear magnetic orders are tried wherever a moment survives, and the relaxation keeps the starting symmetry unless such an order lowers it. All this is at 0 K, for perfectly ordered crystals, without zero-point energy, spin–orbit coupling, a Hubbard U or long-range dispersion forces. Here r²SCAN relaxes each crystal first and searches its magnetic orders. PBE0 then relaxes it again on a coarser k-mesh, and its energy is corrected to the usual mesh by the change that r²SCAN shows between the two. In HSE06, where we tested it, that leaves an error of about 2 meV per atom in an insulator, and up to 20 in a metal. Where both functionals give a crystal no moments and a gap of over 0.15 eV, and r²SCAN shows that the coarser mesh displaces its structure, that is corrected in the same way."}, "values": {"volume_Å3_per_atom": 13.85, "density_g_per_cm3": 9.56, "formation_energy_eV_per_atom": -0.77, "band_gap_eV": 0.85, "least_direct_gap_eV": 0.99, "magnetic_order": "none"}, "structure": {"cell": {"a": 4.973, "c": 3.358}, "sites": [["Pb", "2a", 0, 0, 0], ["O", "4f", 0.3076, 0.3076, 0]], "relaxed_in": "PBE0", "starting_structure": "a measured one from the Crystallography Open Database", "before_relaxation": {"space_group": "P4_2/mnm", "cell": {"a": 4.958, "c": 3.388}, "sites": [["Pb", "2a", 0, 0, 0], ["O", "4f", 0.3072, 0.3072, 0]]}}, "measured": ["Measured at an unlisted temperature: a = 4.958 Å and c = 3.388 Å (Bolzan et al., Acta Crystallographica B, 1997; COD 9014175). The relaxed volume is 0.3% smaller. In the measured cell, the relaxed fractional coordinates put every atom within 0.01 Å of its measured place."], "notes_on_the_results": {"notes": ["Relaxed PbO₂: space group P4_2/mnm, 6 atoms in the primitive cell, 13.85 Å³ per atom, 9.56 g/cm³", "Neighbours: Pb has 6 O at 2.16 Å [PbO₆ octahedron, angles 78 to 102°]. O has 3 Pb at 2.16 Å. The shortest Pb–Pb distance is 3.36 Å.", "Formation energy: −0.770 eV per atom, from fcc Pb (space group Fm-3m) and O₂ molecules.", "Magnetism: no moments.", "PBE0 began from r²SCAN's result, and ran on a coarser k-mesh. r²SCAN makes this crystal a metal, unlike PBE0, so it can't correct the energy for that mesh, which may leave it off by up to about 20 meV per atom.", "r²SCAN had relaxed the crystal to 14.10 Å³ per atom.", "Band gap (PBE0): 0.85 eV, indirect, from R to Γ. The least direct gap is 0.99 eV, at Γ. On this structure r²SCAN has no gap."]}, "run_times": {"this_calculation": ["r²SCAN single point, 7 runs (6 atoms): from 4 s (432 k-points) to 11 s (980 k-points) on 4 vCPUs, summing to 42 s.", "r²SCAN relaxation (6 atoms, 192 k-points, 6 steps): 8 s on 4 vCPUs (Intel Xeon Platinum 8375C).", "PBE0 relaxation (6 atoms, 128 k-points, 6 steps): 27 s on 16 vCPUs (Intel Xeon).", "r²SCAN single point with band energies, 3 runs (6 atoms, 512 k-points): from 8 s (bands at 23 k-points) to 13 s (bands at 250 k-points) on 4 vCPUs (Intel Xeon), summing to 29 s.", "r²SCAN single point with band energies (6 atoms, 512 k-points, bands at 777 k-points): 9 s on 16 vCPUs (AMD EPYC).", "PBE0 single point (6 atoms, 250 k-points): 6 s on 16 vCPUs (AMD EPYC).", "PBE0 single point with band energies, 2 runs (6 atoms, 250 k-points): 11 s (bands at 3 k-points) and 18 s (bands at 8 k-points) on 16 vCPUs.", "Together these used 24 vCPU-minutes."]}}